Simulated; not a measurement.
{"step": "cyclo[CH(SiH2)CHCHCHCH]* → (Cp)* + SiH2*", "abbreviations": {"Cp": "cyclopentadienyl, C5H5"}, "face": "tetragonal MoSi₂(110)", "about": "Part of a network of reactions for the thermal atomic layer deposition of MoSi2 on itself. The slab was cut from the crystal at rev-vdW-DF2's lattice (a = 3.215, c = 7.867 Å), and is 6.8 Å thick, with its lowest 50% of atoms held and Mo and Si outermost. In rev-vdW-DF2 its surface energy is 8% above that of the lowest face that was tried, (112), at chemical potentials midway between those of the film's equilibria with its two neighbouring solids. In rev-vdW-DF2's tests of this slab with Cl, CO and an adatom, a finer k-mesh than the energies' moved an energy of adsorption by up to 0.005 eV (0.2%), a wider cell (where the site was the same) by 0.007 eV (0.3%), and more held layers by 0.04 eV (2.1%), where the percentages are of those energies' mean size. The film is taken to be this form of the crystal, though it may grow in another, or be amorphous.", "method": "Plane-wave PAW DFT in our DFT code. rev-vdW-DF2 made the structures and vibrations, from starts that learned potentials proposed, and r²SCAN+rVV10, optB88-vdW and RPBE are single points on those structures. optB88-vdW is close kin to rev-vdW-DF2, so their agreement shows little, and RPBE has no dispersion, so it binds large fragments too weakly. A star marks what is adsorbed. Each fragment is alone in its cell on a clean face, where a film that grows is crowded and rough. Energies are electronic, with no zero-point energy unless they say so. The slab is Mo28Si56, with its lowest 42 atoms held, in a cell of 1.25 nm² by 25 Å, with a dipole correction. Its k-mesh is 2×2 shifted for structures and 3×3 for energies, which are extrapolated from a Gaussian smearing of 0.2 eV. Each energy had a search for lower electronic states. rev-vdW-DF2's also tested for a magnet, and the other methods have spin only where it found one. Wavenumbers are with the slab held still, so by the reduced mass the stretch of a bond to one of its atoms is too low, by up to about half where that atom is much the lighter. Reactants and products are each at their lowest found, and apart, from runs that aren't among those timed here. Atoms count as bonded within 1.22 times the sum of their covalent radii plus 0.1 Å, and hollows of different stacking aren't told apart.", "search": "The learned potential PET-MAD began 18 scans and 40 guesses with the bonds half made, and refined the lowest, which it also tried at 24 other places. Another learned potential climbed from 32 copies of the lowest tops. DFT tried 3 of the lowest paths, and a lower one may exist. Moves between sites and conformers are taken to be faster than the step. One calculator jumped between all these structures, which is the likely cause of any warning on its trajectory's energy.", "known_errors": ["Against 15 barriers of small molecules on Ru, Rh, Ir and NiAl, derived from measurements (three are those of functionals that match molecular beams, one of them RPBE), the mean absolute error was 0.41 eV (46% of the mean size) in rev-vdW-DF2, 0.50 (55%) in r²SCAN+rVV10, 0.35 (39%) in optB88-vdW and 0.16 (18%) in RPBE. On average rev-vdW-DF2 put the 7 from the gas 0.56 eV (77%) too low, the 5 splittings on the surface 0.29 eV (31%) too low and the 3 recombinations 0.28 eV (22%) too high. In rev-vdW-DF2, 29 differences between them of over 0.2 eV (0.87 on average) were 58% off, and 86% had the right sign. So rev-vdW-DF2 missed our pass mark (0.2 eV and 25%, with differences under 50% off and 85% right in sign). RPBE met it. Trends between faces are barely tested. No measured case had a halogen, a precursor or a large ligand, or was on Mo or a silicide.", "A random 162 steps were searched again on PET-MAD alone, about three times as hard and from another seed. In rev-vdW-DF2 its top was over 0.1 eV lower (about 14% of a typical barrier) in 24, and that much higher in 11. Only 10 of the lower ones were converged saddles that lead to the products, and those were at most 0.5 eV lower.", "As a test of the program alone, VASP made r²SCAN+rVV10 single points on the same structures for 1099 steps of smaller fragments without spin. Its barriers differed from our DFT code's by a mean 0.004 eV (0.6% of their mean size), and by at most 0.03."], "outcome": "The top is a saddle that was converged on DFT's forces, with a negative curvature along its mode. DFT relaxations from its two sides gave the structures before and after it. Those could stop at 0.05 eV/Å, so either may be a shelf and no true minimum.", "top_above_the_reactants_eV": {"rev-vdW-DF2": 0.73, "r²SCAN+rVV10": 0.81, "optB88-vdW": 0.66, "RPBE": 0.58, "range": "0.23 eV, 33% of their mean size (0.15 eV without RPBE)"}, "reaction_energy_eV": {"rev-vdW-DF2": 0.12, "r²SCAN+rVV10": 0.06, "optB88-vdW": 0.1, "RPBE": 0.06, "range": "0.06 eV, of values near zero (0.06 eV without RPBE)", "signs": "agree"}, "rates": {"about": "By transition-state theory, at kT/h over the highest in free energy of the top and the two sides, with no tunnelling, diffusion or count of equivalent paths. Where two fragments meet, a constant is per site, and is to be multiplied by both coverages. The adsorbate's atoms vibrate harmonically on a rigid slab, with imaginary modes and those under 50 cm⁻¹ raised to that, which understates the entropy of what is loosely bound.", "°C": [200, 300, 400], "forward": {"rev-vdW-DF2_zero_point_change_to_the_top_eV": -0.05, "rev-vdW-DF2_prefactor_over_the_top_at_300_°C_per_s": "3.4e+13", "log10_rate_constant_per_s": {"rev-vdW-DF2": [6.2, 7.6, 8.5], "r²SCAN+rVV10": [5.4, 6.9, 7.9], "optB88-vdW": [6.9, 8.1, 9.0], "RPBE": [7.7, 8.8, 9.6], "range": [2.3, 1.9, 1.7], "range_without_RPBE": [1.5, 1.2, 1.1]}}, "backward": {"rev-vdW-DF2_zero_point_change_to_the_top_eV": -0.02, "rev-vdW-DF2_prefactor_over_the_top_at_300_°C_per_s": "1.8e+13", "log10_rate_constant_per_s": {"rev-vdW-DF2": [6.9, 8.1, 8.9], "r²SCAN+rVV10": [5.5, 6.9, 7.9], "optB88-vdW": [7.5, 8.5, 9.3], "RPBE": [7.9, 8.8, 9.5], "range": [2.4, 1.9, 1.6], "range_without_RPBE": [2.0, 1.6, 1.4]}}}, "in_rev-vdW-DF2": {"apart": {"cyclo[CH(SiH2)CHCHCHCH]*": "Si to 1 Mo and 2 Si; H to 1 Mo; C to 1 Mo (×2); C to 1 Si (×2)", "(Cp)*": "C to 1 Mo (×3); C to 1 Si (×2)", "SiH2*": "Si to 1 Mo and 2 Si; H to 1 Mo"}, "along_the_path": {"before": {"eV_against_the_top_on_the_structures_mesh": -0.57, "parting_Si1–C4_Å": 1.95, "bonded": "Si to 1 Mo and 2 Si; H to 1 Mo; C to 1 Si; C to 1 Mo and 1 Si; C to 1 Mo (×2)"}, "top": {"eV_against_the_top_on_the_structures_mesh": 0.0, "parting_Si1–C4_Å": 2.54, "bonded": "Si to 2 Mo and 2 Si; H to 1 Mo; C to 1 Si; C to 1 Mo (×2)"}, "after": {"eV_against_the_top_on_the_structures_mesh": -0.01, "parting_Si1–C4_Å": 2.83, "bonded": "Si to 2 Mo and 2 Si; H to 1 Mo; C to 1 Si; C to 1 Mo (×2)"}}, "at_the_top": {"bonds_to_the_slab_Å": {"Si1–Si(s)": [2.33, 2.34], "Si1–Mo(s)": [2.59, 3.11], "H3–Mo(s)": [1.82], "C6–Si(s)": [2.0], "C8–Mo(s)": [2.44], "C10–Mo(s)": [2.43]}, "own_bonds_Å": {"Si1–H2": 1.5, "Si1–H3": 1.83, "C4–C6": 1.48, "C6–C8": 1.52, "C8–C10": 1.44, "C4–C12": 1.39, "C10–C12": 1.43}, "bader_charge_e": -1.02, "bader_charges_e": {"Si1": 0.84, "C4": -0.14, "C6": -0.48, "C8": -0.23, "C10": -0.15, "C12": -0.03}, "work_function_eV": {"clean": 4.45, "with_it": 4.09}, "d_band_centre_of_the_bonded_atoms_when_clean_eV": -0.11, "largest_move_of_a_slab_atom_Å": 0.46, "wavenumbers_cm-1": "93i 85 143 174 191 232 282 311 334 489 544 553 617 624 699 710 740 776 803 863 876 903 918 965 1028 1046 1056 1208 1214 1305 1354 1424 1537 2081 2978 2990 3089 3112 3121", "structure_Å": "Si1 0.00 0.00 1.70; H2 -0.67 -0.10 3.04; H3 0.22 1.82 1.77; C4 2.19 0.16 2.98; H5 1.42 0.57 3.64; C6 3.24 1.01 2.36; H7 3.49 1.91 2.92; C8 4.37 0.04 2.06; H9 5.41 0.32 2.29; C10 3.90 -1.29 2.39; H11 4.55 -2.14 2.57; C12 2.60 -1.17 2.98; H13 2.02 -2.01 3.36; Si(s) 1.38 -0.57 -0.09; Si(s) -1.49 -0.10 -0.08; Mo(s) -0.46 -2.53 -0.06; Mo(s) 0.31 1.89 -0.04; Si(s) 2.93 1.51 0.45; Mo(s) 3.85 -1.11 -0.03"}}, "run_times": ["a search for a fragment's poses with the learned potential PET-MAD (97 atoms): 1,282 s on 16 vCPUs (Intel Xeon).", "a search for a step's saddles with the learned potential PET-MAD (97 atoms): 860 s on 16 vCPUs (AMD EPYC).", "rev-vdW-DF2 search for a saddle and its ends in our DFT code, with the learned potential PET-MAD choosing the steps, 2 runs (97 atoms): 949 to 2,142 s each on 16 vCPUs (Intel Xeon).", "rev-vdW-DF2 relaxation of a slab in our DFT code (84 atoms): 23 s on 16 vCPUs (AMD EPYC).", "rev-vdW-DF2 single point on a slab in our DFT code, with a search for lower electronic states, 3 runs (84 to 97 atoms): 23 to 313 s each on 16 vCPUs (AMD EPYC).", "r²SCAN+rVV10 single point on a slab in our DFT code, with a search for lower electronic states, 2 runs (84 to 97 atoms): 89 to 178 s each on 16 vCPUs (AMD EPYC).", "optB88-vdW single point on a slab in our DFT code, with a search for lower electronic states, 2 runs (84 to 97 atoms): 34 to 150 s each on 16 vCPUs (AMD EPYC, Intel Xeon).", "RPBE single point on a slab in our DFT code, with a search for lower electronic states, 2 runs (84 to 97 atoms): 31 to 37 s each on 16 vCPUs (AMD EPYC).", "searches for saddles and their ends with a learned potential, and not DFT (97 atoms): 23 s on one shared H100.", "rev-vdW-DF2 force constants of an adsorbate by finite differences in our DFT code, 3 runs (97 atoms): 286 to 470 s each on 16 vCPUs (AMD EPYC, Intel Xeon)."]}